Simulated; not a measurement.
{"formula": "Y3Ni6Ga2", "space_group": "Im-3m", "property": "relaxed structure and formation energy", "method": {"name": "r²SCAN", "program": "dft", "known_error": "On alloys and other crystals with few anions or none in our tests, it missed measured formation enthalpies by 0.05 eV per atom and volumes by 1.5% on average. Its competing phases and elements may have used one too. Put on one zero, their energies agreed within 0.13 meV per atom in nine of ten, but about one magnetic run in fifty ended in another state."}, "notes": ["A learned potential took the relaxation's first steps, and DFT finished it. No distortion of lower symmetry was looked for, except any that an order of spins or orbitals brings, so the crystal may be unstable against one.", "The hull is built from a list of measured and predicted phases of these elements, in the same method. Most of those were relaxed by a learned potential and then loosely by DFT, which in a few left the potential's cell as it was.", "In our tests the cohesive energies of 22 transition metals missed by 0.4 eV per atom on average, and a compound carries its elements' errors in proportion.", "The states at the Fermi level are averaged over about 0.1 eV.", "Our list of phases has no other structure of this formula, so none was compared."], "values": {"formation_energy_eV_per_atom": -0.524, "energy_above_hull_meV_per_atom": 0, "cohesive_energy_eV_per_atom": 4.7, "band_gap_eV": 0.0, "states_at_fermi_level_per_eV_per_atom": 0.64, "unenhanced_sommerfeld_coefficient_mJ_per_K2_per_mol_of_atoms": 1.5, "density_g_per_cm3": 7.27, "volume_Å3_per_atom": 15.76, "magnetic_order": "none", "dimensions_of_bonding": 3, "is_polar": false, "nearest_neighbours_Å": {"Ni–Ga": 2.45, "Y–Ni": 2.76}, "neighbours": {"Y": "8 Ni (4 at 2.76 and 4 at 2.99 Å), 4 Ga at 3.15 Å and 5 Y at 3.67 Å", "Ni": "2 Ga at 2.45 Å, 6 Ni (4 at 2.56 and 2 at 2.92 Å) and 4 Y (2 at 2.76 and 2 at 2.99 Å)", "Ga": "6 Ni at 2.45 Å and 6 Y at 3.15 Å [icosahedron]"}, "lowest_mixture_of_other_formulas": [{"formula": "Y6Ni13Ga4", "space_group": "Im-3m", "share_of_atoms": 0.825, "formation_energy_eV_per_atom": -0.502, "structure_is_by_analogy": true}, {"formula": "YNiGa", "space_group": "Pnma", "share_of_atoms": 0.115, "formation_energy_eV_per_atom": -0.658, "structure_is_from": "the Materials Project"}, {"formula": "Y15Ni32", "space_group": "F-43m", "share_of_atoms": 0.06, "formation_energy_eV_per_atom": -0.371, "structure_is_from": "the Materials Project"}], "energy_above_that_mixture_meV_per_atom": -12}, "structure": {"cell": {"a": 8.85}, "sites": [["Y", "12e", 0.2929, 0, 0], ["Ni", "24h", 0, 0.3349, 0.3349], ["Ga", "8c", 0.25, 0.25, 0.25]], "relaxed_in": "r²SCAN", "before_relaxation": {"source": "a calculated one from the Materials Project", "space_group": "Im-3m", "cell": {"a": 8.907}, "sites": [["Y", "12e", 0.29, 0, 0], ["Ni", "24h", 0, 0.3361, 0.3361], ["Ga", "8c", 0.25, 0.25, 0.25]]}}, "notes_on_the_results": {"notes": ["The formation energy is relative to hcp Y (ferromagnetic in r²SCAN, unlike the real metal; the moments lower it by about 40 meV per atom), ferromagnetic fcc Ni and α-Ga.", "The relaxed crystal is itself among the listed phases, one from the Materials Project, and the Materials Project or the COD lists a sample in its space group.", "No lower state came from starting with parallel or opposed spins."]}, "run_times": {"relaxation_and_ground_state": ["The learned potential PET-OMat, first guess at the structure, which DFT may not use (22 atoms): 13 s on 4 vCPUs (AMD EPYC).", "r²SCAN single point, 7 runs (22 atoms): from 12 s (5×5×5 k-mesh, light settings) to 30 s (5×5×5 k-mesh, spin-polarised, light settings) on 4 vCPUs (AMD EPYC), summing to 2.7 min.", "r²SCAN single point, 6 runs (spin-polarised, light settings): from 15 s to 44 s (both of those: 22 atoms, 5×5×5 k-mesh) on 16 vCPUs (AMD EPYC), summing to 3.0 min.", "r²SCAN relaxation (22 atoms, 5×5×5 k-mesh, 5 steps): 12 s on 16 vCPUs (AMD EPYC).", "r²SCAN single point with band energies (22 atoms, 5×5×5 k-mesh, bands at 47 k-points): 12 s on 16 vCPUs (AMD EPYC).", "Together these used 66 vCPU-minutes."]}}